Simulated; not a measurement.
{"property": "core-level binding energies and their shifts (XPS)", "surface": "hydroxylated MgO(111), with 13.1 bridging OH per nm²", "species": "What this step leaves on the surface.", "step": "Surface group's replacement, on hydroxylated MgO(111), with 13.1 bridging OH per nm²: EtSH replaces a surface OH with SEt, releasing H₂O", "equation": "OH* + EtSH → SEt* + H₂O", "notation": "A star marks what is bound to the surface.", "molecules": ["EtSH, ethanethiol", "H₂O, water"], "structure_from": "r²SCAN+rVV10 in our DFT code relaxed it, after a search with a learned potential. In that functional the step's energy is +0.82 eV, where a negative one is downhill. That doesn't show that the step occurs, and the product may have lower forms.", "series": ["Core levels after a step on several surfaces: EtSH replaces a surface OH with SEt, releasing H₂O, changing the surface", "Core levels after a step on hydroxylated MgO(111), with 13.1 bridging OH per nm²: HY replaces a surface OH with Y, releasing H₂O, changing the molecule HY"], "slab": "The slab was cut from the bulk crystal, with 3 layers of Mg, of which the lowest is held. Both its outer planes are of OH. Here its cell has 47 O, 36 Mg, 28 H, 2 C and S in all, on 0.91 nm², which makes 1.09 of the added species per nm².", "definition": "A binding energy is the energy that takes one electron out of that atom's core shell, with the other electrons relaxed and the nuclei held, as in the main line of an X-ray photoelectron spectrum (XPS). It counts from the clean face's vacuum level, with the substrate's own lines held where they are on the clean face, as spectra are aligned in practice. A measured spectrum counts from the sample's Fermi level, and so lies several eV lower, so it's the distances between the lines here, the substrate's included, that compare with one. A shift is this line less the other, so that a positive one is a higher binding energy. Its initial-state part is the change in the depth of the shell's Kohn–Sham level without a hole, and its final-state part is the rest, which is negative where the hole is better screened. Satellites, multiplets and vibrations are left out.", "method": "Plane-wave PAW DFT in VASP 6.6.1, in r²SCAN, HSE06 and PBEsol, all on that one structure, with a cutoff of 450 eV, real-space projectors, Gaussian smearing of 0.05 eV, the Γ point, and the Coulomb kernel cut off across the vacuum. The PAW files are O, Mg_GW, H, C and S_GW. Each energy is the difference of two self-consistent total energies, with and without the hole (ΔSCF). The hole is spherical and has no spin, and the rest of the core is frozen. The runs have no spin. The electron leaves the slab. Our own classical correction turns the thin slab, with a hole in every cell, into a thick solid with one hole. It treats the hole as a charge in a layered dielectric (after Komsa and Pasquarello, Phys. Rev. Lett. 110, 095505, 2013), whose permittivity is the slab's own answer to a field in r²SCAN. With a hole the bands' fillings are held, with few or no empty bands, so VASP's warnings of too few bands and of their order are expected. The energy is minimised until a step gains under 3 meV, or for at most 16 steps (twice, if those still gain over 30), in PBEsol from the ground state's orbitals, and then in each other functional from the last one's. That aims at the state which grows out of the ground state, though where the hole pulls an empty level down, electrons can drift into it. Charges are Bader's, from critic2, and count the hole's own. They're only a rough guide to a shift, since a hole makes its atom's basin swell, and the border between two atoms of one element moves easily. So a species' gain of Bader electrons overstates what the hole draws from the slab, most of all where its atom is bonded to the surface. A bond here is a distance within about 0.4 Å of the sum of two covalent radii.", "scale": "The calculation gives only differences, so each functional is made to match one measured line of each element, which no shift depends on: S 2p3/2 at 170.2 eV in H2S gas (as given by Jolly, 1980); C 1s at 290.84 eV in CH4 gas (as given by Wang and Chong, 2025); Mg 2p3/2 at 49.5 eV from the Fermi level in magnesium (as given by the X-Ray Data Booklet), with HSE06 made to match r²SCAN on MgCp2 gas instead; O 1s at 539.9 eV in H2O gas (as given by Ozaki et al., 2016). ", "known_errors": "Our lab check was on OH, water and small molecules on oxides, half of them on TiO₂. r²SCAN missed 14 measured shifts between two lines of one element in one sample by 0.30 eV on average, or 11% of their mean size (HSE06 by 0.31 eV and PBEsol by 0.29 eV), and by 1.1 at most, and had the right sign in 14 of the 14 of 0.2 eV or more. It missed 4 distances between lines of unlike elements by 0.34 eV on average, or 0.16% (HSE06 by 0.26 eV and PBEsol by 0.53 eV), and by 0.5 at most. That met our own marks. It had no case like this one, with such a species on this sort of substrate, so these values' errors may be larger. The scale of Mg is set in a metallic crystal, and carries over to other materials less well. On such scales r²SCAN's binding energies of gases were off from measurements by -0.1 to +0.1 eV for Sn, -1.2 to -0.3 eV for Ti, -1.1 to -0.3 eV for Cr, +0.3 to +0.4 eV for Fe and +0.2 to +0.9 eV for Co (at most 0.3%), and no other element was tested. A distance between such a line and another element's has that error too, and shifts between like compounds should be surer. On the molecules by which we chose the PAW files, r²SCAN's shifts differed on average from those of all-electron PySCF, whose whole core relaxes, by 0.29 eV for S (6%; 6 molecules; 0.05 eV in the final-state part alone), 0.05 eV for C (1%; 10 molecules; 0.03 eV in the final-state part alone), 0.29 eV for Mg (12%; 4 molecules; 0.07 eV in the final-state part alone) and 0.03 eV for O (2%; 8 molecules; 0.05 eV in the final-state part alone). In tests on a few insulators and semiconductors, a line moved by 0.03 eV on average and 0.16 at most with the holes twice as far apart, at the same coverage (21 holes, in PBEsol); by 0.03 eV on average and 0.10 at most with a thicker slab (9 holes, in PBEsol); by 0.01 eV on average and 0.08 at most with a finer k-mesh (15 holes, in PBEsol); by 0.03 eV on average and 0.13 at most with a cutoff of 600 eV and exact projectors (9 holes, in r²SCAN). Between our thin slabs of one compound, the distance of the substrate's own lines from each other varies by up to about 0.4 eV (0.7 in SrTiO₃). No shift of a surface species from a free molecule was checked against measurements, and such a one also has the error of the face's vacuum level. The lines are for this coverage, and include the field of the species in the other cells. In three PBEsol tests outside metals, a quarter of the coverage moved a line by 0.14 to 0.37 eV, or 14 to 27% of the species' change to the vacuum level. A line also depends on its structure: bonds 0.02 Å shorter moved one molecule's Hf 4f by 0.22 eV.", "substrate": {"about": "Its own lines are of a hole on one atom near the clean slab's middle, which is only 3 Å under its outermost atoms, moved by their initial-state shifts to the mean of that element's atoms there.", "binding_energy_eV": {"Mg 2p3/2": {"r²SCAN": 51.51, "HSE06": 51.55, "PBEsol": 51.35}, "O 1s": {"r²SCAN": 532.23, "HSE06": 532.09, "PBEsol": 532.36}}, "electronic_permittivity_in_the_slab's_middle_in_r²SCAN": 2.9, "change_of_the_vacuum_level_from_the_clean_face's_in_r²SCAN_eV": 1.18}, "lines": [{"line": "S 2p3/2", "atom": "S1", "which_is": "S in C2H5S (which has no bond to the surface), bonded to C", "atoms_like_it_with_itself": 1, "bond_lengths_ang": {"C": [1.83]}, "height_over_the_clean_face's_outermost_heavy_atom_ang": 1.2, "binding_energy_eV": {"r²SCAN": 164.04, "HSE06": 164.01, "PBEsol": 164.21}, "shifts": [{"from": "free EtSH's S bonded to H and C", "eV": {"r²SCAN": -5.13, "HSE06": -5.18, "PBEsol": -5.01}, "initial-state_part_in_r²SCAN_eV": -3.29, "final-state_part_in_r²SCAN_eV": -1.84}], "in_r²SCAN": {"bader_charge_without_and_with_the_hole_e": [-0.76, -0.4], "species'_gain_of_bader_electrons_with_the_hole": 0.19, "correction_for_the_hole's_images_already_included_eV": 3.3}}, {"line": "C 1s", "atom": "C2", "which_is": "C in C2H5S (which has no bond to the surface), bonded to 2 H, C and S", "atoms_like_it_with_itself": 1, "bond_lengths_ang": {"H": [1.09, 1.09], "C": [1.52], "S": [1.83]}, "height_over_the_clean_face's_outermost_heavy_atom_ang": 2.4, "binding_energy_eV": {"r²SCAN": 288.25, "HSE06": 288.24, "PBEsol": 288.27}, "shifts": [{"from": "free EtSH's C bonded to 2 H, C and S", "eV": {"r²SCAN": -3.29, "HSE06": -3.31, "PBEsol": -3.31}, "initial-state_part_in_r²SCAN_eV": -1.97, "final-state_part_in_r²SCAN_eV": -1.32}], "in_r²SCAN": {"bader_charge_without_and_with_the_hole_e": [-0.03, -1.05], "species'_gain_of_bader_electrons_with_the_hole": 0.15, "correction_for_the_hole's_images_already_included_eV": 3.43}}, {"line": "C 1s", "atom": "C3", "which_is": "C in C2H5S (which has no bond to the surface), bonded to 3 H and C", "atoms_like_it_with_itself": 1, "bond_lengths_ang": {"H": [1.09, 1.09, 1.1], "C": [1.52]}, "height_over_the_clean_face's_outermost_heavy_atom_ang": 3.1, "binding_energy_eV": {"r²SCAN": 288.22, "HSE06": 288.21, "PBEsol": 288.22}, "shifts": [{"from": "free EtSH's C bonded to 3 H and C", "eV": {"r²SCAN": -2.68, "HSE06": -2.69, "PBEsol": -2.7}, "initial-state_part_in_r²SCAN_eV": -1.6, "final-state_part_in_r²SCAN_eV": -1.08}], "in_r²SCAN": {"bader_charge_without_and_with_the_hole_e": [0.08, -1.07], "species'_gain_of_bader_electrons_with_the_hole": 0.11, "correction_for_the_hole's_images_already_included_eV": 3.59}}, {"line": "Mg 2p3/2", "atom": "Mg4", "which_is": "surface Mg bonded to 5 O", "atoms_like_it_with_itself": 3, "bond_lengths_ang": {"O": [2.0, 2.0, 2.03, 2.06, 2.08]}, "height_over_the_clean_face's_outermost_heavy_atom_ang": -1.1, "binding_energy_eV": {"r²SCAN": 51.71, "HSE06": 51.76, "PBEsol": 51.52}, "shifts": [{"from": "the substrate's own line", "eV": {"r²SCAN": 0.2, "HSE06": 0.2, "PBEsol": 0.18}, "initial-state_part_in_r²SCAN_eV": 0.19, "final-state_part_in_r²SCAN_eV": 0.01}], "in_r²SCAN": {"bader_charge_without_and_with_the_hole_e": [1.66, 2.25], "range_of_the_like_atoms'_initial-state_shifts_from_this_one_eV": [-0.01, 0.13], "correction_for_the_hole's_images_already_included_eV": 3.04}}], "agreement_of_the_functionals": {"shifts_whose_sign_they_agree_on": 4, "shifts_whose_sign_they_disagree_on": 0, "their_mean_span": "0.06 eV, or 2% of the shifts' mean size"}, "clean_face's_top_atoms'_binding_energies_in_r²SCAN_eV": ["Mg bonded to 6 O, 1.1 Å deep: 51.65"], "structure": {"about": "In Å, with z along the outward normal. The atoms with lines are numbered, and the rest of the species and the slab's nearest atoms follow.", "cell_ang": [[10.276, 0.0, 0.0], [-5.138, 8.899, 0.0], [0.0, 0.0, 22.0]], "atoms": ["S1 0.00 0.00 0.00", "C2 0.50 1.26 1.23", "C3 -0.68 1.95 1.90", "Mg4 1.00 -1.33 -2.34", "H -0.34 2.64 2.68", "H -1.26 2.53 1.18", "H -1.34 1.22 2.35", "H 1.16 2.00 0.77", "H 1.09 0.74 1.99", "H 2.71 1.61 -0.29", "H 0.07 3.23 -0.29", "O 0.10 -2.74 -1.25", "O 2.67 -1.28 -1.24", "O 1.82 -2.77 -3.52", "O 1.78 0.21 -3.47", "O -0.74 -1.24 -3.47", "H -2.28 1.48 -0.33", "H 2.34 -1.15 -0.35", "H 0.13 -2.51 -0.32", "H -2.23 -1.12 -0.33", "O 2.66 1.68 -1.24", "O 0.09 3.16 -1.25", "O -2.48 1.69 -1.24", "Mg -1.68 0.21 -2.32", "H 2.64 -4.21 -0.27", "Mg 2.68 -1.28 -4.72", "Mg 3.53 -2.77 -2.26", "Mg 0.10 -2.77 -4.72", "Mg 0.95 -4.25 -2.27", "Mg 3.53 0.20 -2.27", "Mg 0.10 0.21 -4.71", "Mg -1.62 -2.76 -2.27", "Mg 0.98 1.72 -2.29"]}, "run_times": ["the ground state of a slab in VASP, in PBEsol and then r²SCAN and then HSE06, with its answer to a field (114 atoms): 679 s on 16 vCPUs (AMD EPYC).", "a core hole of a slab in VASP, in PBEsol and then r²SCAN and then HSE06, 4 runs (114 atoms): 288 to 465 s each on 16 vCPUs (AMD EPYC)."]}